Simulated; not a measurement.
{"formula": "CaB2O4", "space_group": "Pccn", "property": "infrared spectrum", "method": {"name": "r²SCAN, from the harmonic vibrations at Γ and the Born charges", "program": "dft", "known_error": "In our tests of r²SCAN on 200 measured infrared and Raman lines of 41 crystals, half of the frequencies were within 1.6% and nine in ten within 7%, soft ones worst, but no intensity was compared with a measurement."}, "notes": ["By symmetry, the optical modes are 21Ag + 21B1g + 21B2g + 21B3g, seen in Raman spectra alone; 20B1u + 20B2u + 20B3u, seen in infrared spectra alone; and 21Au, seen in neither.", "The lines are at their harmonic, transverse frequencies. Stability away from Γ wasn't calculated. Only some are described one by one, mostly the strongest. Intensities are areas, averaged over directions and for a mole of the formula as it's written. A relative one has the largest as 100, and is null where symmetry forbids the line. Brackets give the direction of the field that is absorbed. Only the main shares of the kinetic energy are given. A line with no motion named may still stretch bonds.", "The remaining notes are on the crystal's structure and ground state.", "The gap in r²SCAN is typically 20 to 30% too narrow, by our tests."], "caution": "Some of these results are doubtful; see the notes after them.", "structure": {"cell": {"a": 8.362, "b": 13.824, "c": 5.008}, "sites": [["Ca", "8e", 0.1159, 0.1435, 0.1217], ["B", "8e", 0.0363, 0.6375, 0.8739], ["B", "8e", 0.2455, 0.5502, 0.1282], ["O", "8e", 0.1005, 0.6093, 0.1127], ["O", "8e", 0.1054, 0.1861, 0.6298], ["O", "8e", 0.1111, 0.6134, 0.6404], ["O", "8e", 0.2416, 0.0091, 0.878]], "relaxed_in": "r²SCAN", "starting_structure": "a measured one from the Crystallography Open Database"}, "values": {"infrared_active_lines": 60, "strongest_line_cm-1": 777, "its_intensity_km_per_mol": 1012, "total_intensity_km_per_mol": 5970, "highest_polar_longitudinal_frequency_cm-1": 1454, "lines": [{"frequency_cm-1": 74, "symmetry": "Au", "relative_intensity": null, "raman_active": false, "kinetic_energy": "O 51%, Ca 31%, B 18%"}, {"frequency_cm-1": 233, "symmetry": "B1u (∥ c)", "relative_intensity": 21, "raman_active": false, "kinetic_energy": "Ca 60%, O 34%"}, {"frequency_cm-1": 777, "symmetry": "B1u (∥ c)", "relative_intensity": 100, "raman_active": false, "kinetic_energy": "B 65%, O 34%", "motion": "stretches B–O"}, {"frequency_cm-1": 863, "symmetry": "B3u (∥ a)", "relative_intensity": 29, "raman_active": false, "kinetic_energy": "O 65%, B 35%", "motion": "stretches B–O"}, {"frequency_cm-1": 1109, "symmetry": "B3u (∥ a)", "relative_intensity": 41, "raman_active": false, "kinetic_energy": "O 58%, B 42%", "motion": "stretches B–O"}, {"frequency_cm-1": 1138, "symmetry": "B2u (∥ b)", "relative_intensity": 36, "raman_active": false, "kinetic_energy": "B 57%, O 43%", "motion": "stretches B–O"}, {"frequency_cm-1": 1329, "symmetry": "B1u (∥ c)", "relative_intensity": 87, "raman_active": false, "kinetic_energy": "B 76%, O 24%", "motion": "stretches B–O"}, {"frequency_cm-1": 1350, "symmetry": "B3u (∥ a)", "relative_intensity": 76, "raman_active": false, "kinetic_energy": "B 77%, O 23%", "motion": "stretches B–O"}, {"frequency_cm-1": 1384, "symmetry": "B2u (∥ b)", "relative_intensity": 34, "raman_active": false, "kinetic_energy": "B 72%, O 28%", "motion": "stretches B–O"}, {"frequency_cm-1": 1454, "symmetry": "B1u (∥ c)", "relative_intensity": 0, "raman_active": false, "kinetic_energy": "B 69%, O 31%", "motion": "stretches B–O"}], "all_absorbing_lines_cm-1": [74, 117, 139, 141, 143, 194, 202, 211, 233, 239, 239, 269, 270, 277, 281, 301, 305, 316, 324, 334, 338, 411, 414, 434, 441, 451, 496, 522, 524, 554, 570, 581, 605, 609, 644, 697, 698, 721, 741, 777, 777, 790, 790, 805, 863, 895, 932, 933, 980, 1001, 1032, 1108, 1138, 1185, 1329, 1334, 1350, 1372, 1384, 1454], "their_relative_intensities": [0, 3, 0, 0, 0, 0, 0, 12, 21, 0, 0, 1, 0, 1, 5, 16, 0, 0, 10, 7, 0, 1, 0, 0, 5, 0, 1, 0, 0, 1, 0, 1, 4, 0, 1, 14, 5, 0, 2, 0, 100, 8, 0, 6, 29, 18, 6, 2, 16, 0, 20, 41, 36, 0, 87, 0, 76, 0, 34, 0]}, "ground_state": {"method": "r²SCAN", "program": "dft", "energy_above_hull_meV_per_atom": 0, "magnetic_order": "none"}, "notes_on_the_results": {"notes": ["The second strongest line, at 1329 cm⁻¹, is 87% as strong as the strongest, so a small error could make them change places.", "The Born charges, as means over directions and each element's atoms, are 2.41 for Ca, 2.25 for B and −1.73 for O."]}, "run_times": {"this_property": ["r²SCAN DFPT Γ-point phonons, permittivity and Born charges with their ground state (56 atoms, 24 k-points): 37 min on 16 vCPUs (AMD EPYC)."]}}